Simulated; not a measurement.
{"formula": "ZrRh2Pt8", "space_group": "C2/m", "property": "relaxed structure and formation energy", "method": {"name": "r²SCAN", "program": "our DFT code", "known_error": "On alloys and other crystals with few anions or none in our tests, it missed measured formation enthalpies by 0.05 eV per atom and volumes by 1.5% on average. Its competing phases and elements may have used any of our builds. Put on one zero, their energies agreed within 0.13 meV per atom in nine of ten, but about one magnetic run in fifty ended in another state."}, "notes": ["A learned potential took the relaxation's first steps, and DFT finished it. No distortion of lower symmetry was looked for, except any that an order of spins or orbitals brings, so the crystal may be unstable against one.", "The values with spin–orbit coupling rest on a further run, with no atom moved and the spins started along c. All the others leave it out. In our tests on six compounds, our DFT code and VASP differed by 0.01 eV per atom on average in the coupling's effect on the formation energy.", "The hull is built from a list of measured and predicted phases of these elements, in the same method. Most of those were relaxed by a learned potential and then loosely by DFT, which in a few left the potential's cell as it was.", "In our tests the cohesive energies of 22 transition metals missed by 0.4 eV per atom on average, and a compound carries its elements' errors in proportion.", "The states at the Fermi level are averaged over about 0.1 eV.", "A label such as Pt1 counts that element's sites, in the structure's order.", "The formation energy is relative to ω-Zr (lower in r²SCAN than its usual form), fcc Rh and fcc Pt.", "Our list of phases has no other structure of this formula, so none was compared.", "The magnetic orders were compared without spin–orbit coupling, which is strong on Rh, and can change which is lowest.", "r²SCAN can give a metal moments that are too large, or that the real one lacks, and can choose the wrong order."], "structure": {"cell": {"a": 14.263, "b": 3.936, "c": 6.279, "beta": 105.42}, "sites": [["Zr", "2a", 0, 0, 0], ["Rh", "4i", 0.2764, 0, 0.3713], ["Pt", "4i", 0.094, 0, 0.4479], ["Pt", "4i", 0.1838, 0, 0.9151], ["Pt", "4i", 0.3637, 0, 0.8148], ["Pt", "4i", 0.4524, 0, 0.275]], "relaxed_in": "r²SCAN", "before_relaxation": {"source": "a calculated one from the Alexandria database", "space_group": "C2/m", "cell": {"a": 14.35, "b": 3.979, "c": 6.316, "beta": 105.41}, "sites": [["Zr", "2a", 0, 0, 0], ["Rh", "4i", 0.2763, 0, 0.3715], ["Pt", "4i", 0.0937, 0, 0.4483], ["Pt", "4i", 0.1837, 0, 0.9139], ["Pt", "4i", 0.3639, 0, 0.8157], ["Pt", "4i", 0.4528, 0, 0.2744]]}}, "values": {"formation_energy_eV_per_atom": -0.404, "energy_above_hull_meV_per_atom": 42, "cohesive_energy_eV_per_atom": 6.04, "band_gap_eV": 0.0, "states_at_fermi_level_per_eV_per_atom": 1.03, "unenhanced_sommerfeld_coefficient_mJ_per_K2_per_mol_of_atoms": 2.43, "density_g_per_cm3": 18.16, "volume_Å3_per_atom": 15.44, "magnetic_order": "ferromagnetic", "kind_of_order_is_decided_in_this_method": true, "net_moment_μB_per_formula_unit": 2.33, "formation_energy_with_spin_orbit_eV_per_atom": -0.388, "band_gap_with_spin_orbit_eV": 0.0, "states_at_fermi_level_with_spin_orbit_per_eV_per_atom": 1.13, "dimensions_of_bonding": 3, "is_polar": false, "nearest_neighbours_Å": {"Rh–Pt": 2.73, "Pt–Pt": 2.74, "Zr–Pt": 2.78}, "neighbours": {"Zr": "12 Pt at 2.78 to 2.82 Å [cuboctahedron]", "Rh": "10 Pt at 2.73 to 2.83 Å and 2 Rh at 2.78 Å [cuboctahedron]", "Pt1": "3 Rh (2 at 2.73 and 1 at 2.77 Å), 8 Pt at 2.74 to 2.93 Å and 1 Zr at 2.78 Å [cuboctahedron]", "Pt2": "8 Pt (2 at 2.74, 5 at 2.80 and 1 at 2.87 Å), 1 Zr at 2.81 Å and 3 Rh at 2.82 Å [cuboctahedron]", "Pt3": "3 Rh (1 at 2.73 and 2 at 2.83 Å), 7 Pt (2 at 2.74, 3 at 2.80 and 2 at 2.83 Å) and 2 Zr at 2.79 Å [cuboctahedron]", "Pt4": "1 Rh at 2.73 Å, 9 Pt at 2.79 to 2.83 Å and 2 Zr at 2.82 Å [cuboctahedron]"}, "shortest_distances_of_other_pairs_Å": {"Zr–Zr": 3.94}, "lowest_mixture_of_other_formulas": [{"formula": "ZrPt8", "space_group": "I4/mmm", "share_of_atoms": 0.753, "formation_energy_eV_per_atom": -0.544, "structure_is_from": "the Materials Project"}, {"formula": "Rh5Pt", "space_group": "Cmmm", "share_of_atoms": 0.218, "formation_energy_eV_per_atom": -0.017, "structure_is_from": "Alexandria"}, {"formula": "ZrPt3", "space_group": "P6_3/mmc", "share_of_atoms": 0.029, "formation_energy_eV_per_atom": -1.119, "structure_is_from": "the Materials Project"}], "energy_above_that_mixture_meV_per_atom": 42}, "run_times": {"relaxation_and_ground_state": ["The learned potential PET-MAD, first guess at the structure, which DFT may not use (11 atoms): 19 s on 4 vCPUs (AMD EPYC).", "Our DFT code, r²SCAN single point, 2 runs (11 atoms): 21 s (200 k-points, light settings) and 30 s (72 k-points, spin-polarised) on 4 vCPUs (Intel Xeon).", "Our DFT code, r²SCAN single point, 10 runs (spin-polarised): from 9 s (11 atoms, 240 k-points, light settings) to 90 s (22 atoms, 294 k-points) on 16 vCPUs, summing to 5.4 min.", "Our DFT code, r²SCAN relaxation, 2 runs (spin-polarised, 4 steps): 15 s (11 atoms, 225 k-points) and 61 s (22 atoms, 294 k-points) on 16 vCPUs (AMD EPYC).", "Our DFT code, r²SCAN single point, 9 runs (spin-polarised, light settings): from 34 s to 2.8 min (both of those: 22 atoms, 100 k-points) on 16 vCPUs, summing to 13 min.", "Our DFT code, r²SCAN single point with band energies (11 atoms, 588 k-points, bands at 383 k-points, spin-polarised): 62 s on 16 vCPUs (Intel Xeon).", "Our DFT code, r²SCAN single point with density of states (11 atoms, 135 k-points, 1,080-point k-mesh for the density of states, spin-polarised): 12 s on 16 vCPUs (AMD EPYC).", "Our DFT code, r²SCAN+SOC single point with density of states (11 atoms, 135 k-points, 1,080-point k-mesh for the density of states): 54 s on 16 vCPUs (AMD EPYC).", "Together these used 5.9 vCPU-hours."]}}